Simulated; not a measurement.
{"formula": "ZnAl2TeSe3", "space_group": "P1", "property": "phonon spectrum", "method": {"name": "harmonic phonons by finite displacements in r²SCAN+rVV10", "program": "The DFT code for the forces and phonopy 4.13 for the dynamical matrices, with our own scripts for the force constants, their interpolation and the sums", "known_error": "In our tests of r²SCAN on insulators without moments, the highest optical frequency at Γ, without any longitudinal shift, was typically 1.3% from the measured one (91 crystals) and the entropy at 298 K 1.2% (62), with nine in ten within about 6 and 4%, but one soft polar mode was 30% too low. Those tests had phonopy's usual interpolation, and not this one, which hasn't been tested against measurement. It's least sure for the softest sound waves, which it can make too stiff or too soft, and so for the displacements, above all in layers, chains or molecules."}, "notes": ["The force constants are from frozen waves at 8 distinct wavevectors, on a superlattice that is at least 11 Å across.", "The LO–TO splitting is from Born charges and ε∞ found by perturbation theory with r²SCAN.", "The optical frequencies at Γ are without the shift of the longitudinal modes.", "The sums over the modes are given whether or not the crystal survives to each temperature, and leave out anharmonicity and thermal expansion.", "An instability between the calculated wavevectors could be missed, as could a weak one to a uniform strain.", "The Debye temperature is that of a Debye spectrum with the same mean frequency, and can lie far from the usual one, which rests on the sound waves.", "Wavevectors q are in the reciprocal axes of the conventional cell.", "The values leave out spin–orbit coupling.", "The remaining notes are on the crystal's structure and ground state.", "The gap in r²SCAN+rVV10 is typically 20 to 30% too narrow, by our tests."], "values": {"has_imaginary_modes": false, "highest_frequency_cm-1": 388, "optical_frequencies_at_gamma_cm-1": [75, 82, 96, 110, 118, 126, 136, 171, 187, 191, 199, 209, 308, 323, 332, 353, 362, 371], "highest_longitudinal_frequency_at_gamma_cm-1": 387, "frequencies_at_zone_boundary_cm-1": {"q = (0, 1/2, 1/2)": [48, 65, 72, 76, 89, 96, 106, 112, 124, 144, 158, 180, 189, 202, 208, 308, 327, 338, 357, 365, 386], "q = (1/2, 1/2, 0)": [49, 54, 64, 66, 74, 82, 96, 104, 135, 156, 175, 184, 189, 199, 209, 308, 338, 344, 356, 365, 383], "q = (1/2, 0, 1/2)": [50, 66, 74, 82, 87, 91, 99, 118, 122, 144, 155, 180, 194, 203, 206, 308, 325, 343, 354, 365, 388], "q = (1/2, 1/2, 1/2)": [50, 56, 58, 63, 71, 83, 96, 112, 129, 160, 175, 182, 191, 195, 210, 308, 338, 347, 350, 368, 385], "q = (1/2, 0, 0)": [53, 66, 72, 79, 88, 90, 100, 112, 126, 142, 159, 183, 192, 201, 208, 306, 325, 349, 353, 365, 382], "q = (0, 1/2, 0)": [54, 67, 72, 79, 87, 90, 101, 109, 130, 144, 151, 188, 192, 201, 208, 312, 331, 339, 351, 363, 387], "q = (0, 0, 1/2)": [61, 64, 70, 75, 80, 85, 96, 99, 110, 142, 174, 182, 189, 196, 210, 311, 326, 347, 373, 383, 385]}, "dispersion_cm-1": {"(ζ, 0, 0)": {"ζ = 0": [0, 0, 0, 76, 82, 96, 111, 118, 127, 137, 172, 191, 194, 199, 210, 311, 323, 344, 361, 363, 385], "ζ = 1/8*": [19, 24, 31, 77, 83, 94, 109, 116, 126, 138, 171, 189, 196, 198, 209, 310, 324, 344, 361, 364, 384], "ζ = 1/4*": [35, 45, 58, 77, 84, 91, 105, 113, 125, 138, 169, 186, 196, 198, 208, 309, 324, 346, 358, 365, 383], "ζ = 3/8*": [48, 61, 72, 76, 87, 91, 102, 112, 125, 139, 164, 183, 193, 200, 208, 307, 325, 349, 354, 365, 383], "ζ = 1/2": [53, 66, 72, 79, 88, 90, 100, 112, 126, 142, 159, 183, 192, 201, 208, 306, 325, 349, 353, 365, 382]}, "(0, ζ, 0)": {"ζ = 0": [0, 0, 0, 76, 83, 96, 110, 118, 127, 137, 171, 187, 195, 200, 212, 317, 332, 334, 353, 370, 382], "ζ = 1/8*": [18, 24, 31, 76, 84, 93, 110, 115, 128, 137, 170, 187, 195, 200, 211, 316, 332, 334, 354, 369, 382], "ζ = 1/4*": [35, 46, 58, 75, 84, 91, 106, 112, 129, 138, 165, 187, 194, 202, 208, 314, 331, 336, 355, 366, 384], "ζ = 3/8*": [48, 63, 70, 77, 84, 92, 102, 110, 129, 140, 158, 187, 192, 202, 207, 312, 331, 338, 352, 364, 386], "ζ = 1/2": [54, 67, 72, 79, 87, 90, 101, 109, 130, 144, 151, 188, 192, 201, 208, 312, 331, 339, 351, 363, 387]}, "(0, 0, ζ)": {"ζ = 0": [0, 0, 0, 75, 82, 96, 110, 118, 128, 138, 171, 187, 191, 199, 215, 321, 329, 341, 361, 363, 377], "ζ = 1/8*": [20, 20, 29, 75, 82, 94, 108, 115, 124, 140, 173, 187, 191, 196, 215, 318, 329, 343, 365, 366, 377], "ζ = 1/4*": [38, 39, 56, 75, 81, 89, 102, 109, 118, 143, 176, 185, 190, 193, 214, 314, 328, 345, 370, 374, 377], "ζ = 3/8*": [54, 55, 72, 74, 80, 88, 96, 101, 112, 143, 176, 182, 189, 194, 212, 312, 326, 346, 373, 381, 382], "ζ = 1/2": [61, 64, 70, 75, 80, 85, 96, 99, 110, 142, 174, 182, 189, 196, 210, 311, 326, 347, 373, 383, 385]}}, "density_of_states": {"bin_width_cm-1": 20, "percent_of_modes": [0, 1, 7, 12, 11, 7, 5, 4, 6, 10, 8, 0, 0, 0, 0, 5, 6, 7, 6, 4]}, "mean_frequency_cm-1": 187, "mean_frequency_by_element_cm-1": {"Zn": 141, "Al": 307, "Te": 114, "Se": 148}, "debye_temperature_of_the_mean_frequency_K": 360, "widest_gap_cm-1": 91, "branch_groups": [{"branches": 15, "range_cm-1": [0, 215], "kinetic_energy_percent": {"Se": 54, "Zn": 20, "Te": 19}}, {"branches": 6, "range_cm-1": [306, 388], "kinetic_energy_percent": {"Al": 83, "Se": 14}}], "zero_point_energy_meV_per_atom": 34.9, "vibrational_free_energy_meV_per_atom": {"50 K": 34, "100 K": 30, "200 K": 10, "298 K": -20, "600 K": -153, "1000 K": -390}, "vibrational_entropy_J_per_K_mol_atoms": {"50 K": 4.5, "100 K": 12.3, "200 K": 24.8, "298 K": 33.6, "600 K": 50.2, "1000 K": 62.8}, "isochoric_heat_capacity_J_per_K_mol_atoms": {"50 K": 7.9, "100 K": 14.8, "200 K": 20.9, "298 K": 22.9, "600 K": 24.4, "1000 K": 24.7}, "isochoric_specific_heat_at_298_K_J_per_g_K": 0.331, "mean_on_site_force_constant_N_per_m": {"Zn": 92, "Al": 165, "Te": 132, "Se": 133}, "rms_displacement_along_one_axis_at_298_K_Å": {"Zn": 0.116, "Al": 0.102, "Te": 0.1, "Se": 0.102}, "rms_displacement_along_one_axis_at_0_K_Å": {"Zn": 0.049, "Al": 0.053, "Te": 0.039, "Se": 0.044}, "rms_displacement_by_axis_at_298_K_Å": {"Zn": {"a": 0.115, "b": 0.113, "c": 0.115}, "Al": {"a": 0.103, "b": 0.104, "c": 0.098}, "Te": {"a": 0.099, "b": 0.1, "c": 0.105}, "Se": {"a": 0.102, "b": 0.102, "c": 0.096}}}, "structure": {"cell": {"a": 5.656, "b": 5.677, "c": 6.763, "alpha": 113.44, "beta": 113.76, "gamma": 91.06}, "sites": [["Zn", "1a", 0, 0, 0], ["Al", "1a", 0.2241, 0.7376, 0.4853], ["Al", "1a", 0.4845, 0.5175, 0.0025], ["Te", "1a", 0.618, 0.1393, 0.7199], ["Se", "1a", 0.1069, 0.6142, 0.7402], ["Se", "1a", 0.377, 0.3851, 0.2583], ["Se", "1a", 0.8605, 0.882, 0.2575]], "relaxed_in": "r²SCAN+rVV10", "starting_structure": "a calculated one from the Open Quantum Materials Database"}, "ground_state": {"method": "r²SCAN+rVV10", "program": "dft", "energy_above_hull_meV_per_atom": 14, "magnetic_order": "none"}, "notes_on_the_results": {"notes": ["For the interpolation, each force constant, apart from the dipoles' part, which is summed by Ewald's method, is shared among its pair's periodic images, with weights that fall as the seventh power of their distance, and the shares are then adjusted to meet Born and Huang's conditions of rotational invariance and zero stress. That leaves the modes at the superlattice's own wavevectors as they were calculated.", "The zone's boundary is listed only where a wave doubles the cell. The softest mode there has 41% of its kinetic energy on Se, 34% on Te, 13% on Zn and 11% on Al.", "The dispersion's lines are in the reciprocal axes of the conventional cell, and run from Γ up to the wave that doubles the primitive cell. A point with * is interpolated, which is least sure for the lowest branches, and can make a real mode imaginary, or an imaginary one real. At ζ = 0 the longitudinal modes have their shift for that direction."]}, "run_times": {"this_property": ["r²SCAN+rVV10 single point, 190 runs: from 11 s (7 atoms, 192 k-points) to 29 s (14 atoms, 96 k-points) on 16 vCPUs, summing to 65 min.", "r²SCAN DFPT permittivity and Born charges with their ground state (7 atoms, 100 k-points, further k-points of its own for the field's response): 61 s on 16 vCPUs (AMD EPYC).", "phonopy, phonon spectrum and thermal properties from given force constants (7 atoms): 3 s on 4 vCPUs (AMD EPYC).", "phonopy, phonon spectrum and thermal properties from given force constants (7 atoms): 12 s on 1 vCPU (Intel Xeon).", "phonopy, phonon density of states from given force constants (7 atoms): 4 s on 1 vCPU (Intel Xeon).", "phonopy, phonon dispersion from given force constants (7 atoms): 1 s on 1 vCPU (Intel Xeon).", "Together these used 18 vCPU-hours."]}}